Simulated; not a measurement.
{"formula": "Sr2CdAs2", "space_group": "Cmc2_1", "property": "infrared spectrum", "method": {"name": "r²SCAN+rVV10, from the harmonic vibrations at Γ and the Born charges, with the response to a field in r²SCAN", "program": "dft", "known_error": "In our tests of r²SCAN on 200 measured infrared and Raman lines of 41 crystals, half of the frequencies were within 1.6% and nine in ten within 7%, soft ones worst, but no intensity was compared with a measurement."}, "notes": ["By symmetry, the optical modes are 5A2, seen in Raman spectra alone; and 9A1 + 4B1 + 9B2, seen in both Raman and infrared spectra.", "Only a few kinds of bond are examined in naming a mode's motion, so it may also stretch others.", "The lines are at their harmonic, transverse frequencies. Stability away from Γ wasn't calculated. Intensities are areas, averaged over directions and for a mole of the formula as it's written. A relative one has the largest as 100, and is null where symmetry forbids the line. Brackets give the direction of the field that is absorbed. Only the main shares of the kinetic energy are given."], "caution": "Some of these results are doubtful; see the notes after them.", "values": {"infrared_active_lines": 22, "strongest_line_cm-1": 146, "its_intensity_km_per_mol": 268, "total_intensity_km_per_mol": 1186, "highest_polar_longitudinal_frequency_cm-1": 213, "lines": [{"frequency_cm-1": 69, "symmetry": "A1 (∥ c)", "relative_intensity": 4, "raman_active": true, "kinetic_energy": "Cd 49%, As 30%, Sr 21%"}, {"frequency_cm-1": 71, "symmetry": "B2 (∥ b)", "relative_intensity": 1, "raman_active": true, "kinetic_energy": "Cd 59%, Sr 23%, As 18%"}, {"frequency_cm-1": 73, "symmetry": "A2", "relative_intensity": null, "raman_active": true, "kinetic_energy": "Cd 37%, Sr 33%, As 29%"}, {"frequency_cm-1": 79, "symmetry": "A1 (∥ c)", "relative_intensity": 0, "raman_active": true, "kinetic_energy": "Sr 46%, Cd 44%"}, {"frequency_cm-1": 86, "symmetry": "A1 (∥ c)", "relative_intensity": 0, "raman_active": true, "kinetic_energy": "Sr 61%, As 26%"}, {"frequency_cm-1": 87, "symmetry": "B1 (∥ a)", "relative_intensity": 1, "raman_active": true, "kinetic_energy": "Sr 82%, As 18%"}, {"frequency_cm-1": 94, "symmetry": "A2", "relative_intensity": null, "raman_active": true, "kinetic_energy": "Sr 60%, Cd 31%"}, {"frequency_cm-1": 95, "symmetry": "B2 (∥ b)", "relative_intensity": 0, "raman_active": true, "kinetic_energy": "Sr 54%, Cd 29%, As 16%"}, {"frequency_cm-1": 100, "symmetry": "A1 (∥ c)", "relative_intensity": 3, "raman_active": true, "kinetic_energy": "Sr 71%, As 17%"}, {"frequency_cm-1": 103, "symmetry": "B2 (∥ b)", "relative_intensity": 2, "raman_active": true, "kinetic_energy": "Sr 36%, Cd 34%, As 30%"}, {"frequency_cm-1": 104, "symmetry": "B1 (∥ a)", "relative_intensity": 0, "raman_active": true, "kinetic_energy": "Cd 47%, As 27%, Sr 26%"}, {"frequency_cm-1": 113, "symmetry": "A2", "relative_intensity": null, "raman_active": true, "kinetic_energy": "Sr 94%"}, {"frequency_cm-1": 128, "symmetry": "A1 (∥ c)", "relative_intensity": 0, "raman_active": true, "kinetic_energy": "Sr 49%, Cd 29%, As 22%"}, {"frequency_cm-1": 129, "symmetry": "B2 (∥ b)", "relative_intensity": 67, "raman_active": true, "kinetic_energy": "Sr 55%, As 45%"}, {"frequency_cm-1": 131, "symmetry": "A2", "relative_intensity": null, "raman_active": true, "kinetic_energy": "As 91%"}, {"frequency_cm-1": 143, "symmetry": "A1 (∥ c)", "relative_intensity": 3, "raman_active": true, "kinetic_energy": "As 67%, Sr 30%"}, {"frequency_cm-1": 145, "symmetry": "B2 (∥ b)", "relative_intensity": 0, "raman_active": true, "kinetic_energy": "Sr 54%, As 30%, Cd 16%"}, {"frequency_cm-1": 146, "symmetry": "A1 (∥ c)", "relative_intensity": 100, "raman_active": true, "kinetic_energy": "As 56%, Sr 40%"}, {"frequency_cm-1": 152, "symmetry": "B1 (∥ a)", "relative_intensity": 89, "raman_active": true, "kinetic_energy": "As 53%, Sr 47%"}, {"frequency_cm-1": 154, "symmetry": "B2 (∥ b)", "relative_intensity": 55, "raman_active": true, "kinetic_energy": "As 52%, Sr 25%, Cd 23%", "motion": "stretches Cd–As"}, {"frequency_cm-1": 158, "symmetry": "A1 (∥ c)", "relative_intensity": 26, "raman_active": true, "kinetic_energy": "As 77%, Sr 20%", "motion": "stretches Cd–As"}, {"frequency_cm-1": 161, "symmetry": "B2 (∥ b)", "relative_intensity": 10, "raman_active": true, "kinetic_energy": "Sr 53%, As 46%"}, {"frequency_cm-1": 164, "symmetry": "B2 (∥ b)", "relative_intensity": 7, "raman_active": true, "kinetic_energy": "As 82%", "motion": "stretches Cd–As"}, {"frequency_cm-1": 178, "symmetry": "B2 (∥ b)", "relative_intensity": 7, "raman_active": true, "kinetic_energy": "Sr 50%, As 48%"}, {"frequency_cm-1": 182, "symmetry": "A1 (∥ c)", "relative_intensity": 0, "raman_active": true, "kinetic_energy": "As 61%, Sr 21%, Cd 18%"}, {"frequency_cm-1": 183, "symmetry": "B1 (∥ a)", "relative_intensity": 65, "raman_active": true, "kinetic_energy": "As 68%, Cd 26%", "motion": "stretches Cd–As"}, {"frequency_cm-1": 183, "symmetry": "A2", "relative_intensity": null, "raman_active": true, "kinetic_energy": "As 68%, Cd 27%", "motion": "stretches Cd–As"}]}, "structure": {"cell": {"a": 4.446, "b": 16.887, "c": 7.595}, "sites": [["Sr", "4a", 0, 0.0344, 0], ["Sr", "4a", 0, 0.203, 0.3416], ["Cd", "4a", 0, 0.4044, 0.1565], ["As", "4a", 0, 0.1752, 0.7485], ["As", "4a", 0, 0.437, 0.7938]], "relaxed_in": "r²SCAN+rVV10", "starting_structure": "a measured one from the Crystallography Open Database"}, "ground_state": {"method": "r²SCAN+rVV10", "program": "dft", "energy_above_hull_meV_per_atom": 0, "magnetic_order": "none"}, "notes_on_the_results": {"notes": ["The second strongest line, at 152 cm⁻¹, is 89% as strong as the strongest, so a small error could make them change places.", "The Born charges, as means over directions and each element's atoms, are 2.19 for Sr, 1.79 for Cd and −3.09 for As. A line's dipole needn't follow from the mean Born charges, since their principal values run from 1.33 to 3.35 for Sr.", "The remaining notes are on the crystal's structure and ground state.", "At its size, the gap in r²SCAN+rVV10 is typically 20 to 40% too narrow, by our tests, and can be under half the real one."]}, "run_times": {"this_property": ["r²SCAN+rVV10 finite-difference Γ-point phonons with their ground state (10 atoms, 80 k-points): 89 s on 16 vCPUs (AMD EPYC).", "r²SCAN DFPT permittivity and Born charges with their ground state (10 atoms, 80 k-points, 640-point k-mesh for the density and further k-points of its own for the field's response): 2.4 min on 16 vCPUs (AMD EPYC).", "Together these used 62 vCPU-minutes."]}}